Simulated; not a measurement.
{"formula": "LuAl3C3", "space_group": "P6_3/mmc", "property": "dielectric response", "method": {"name": "r²SCAN perturbation theory, at 0 K", "program": "dft", "known_error": "In our tests against measurements, in r²SCAN, electronic permittivities of main-group and closed-shell compounds were typically 4% too high (65 crystals)."}, "notes": ["The indices and the reflectance, at normal incidence, hold well below the gap and above the vibrations, and the polarisability is by Clausius and Mossotti's relation. A single permittivity is a mean over directions, and the single index and the reflectance follow from the mean electronic permittivity. The principal indices are listed lowest first, and the birefringence is their spread.", "Tensors have x along a and y in the plane of a and b, and a Born tensor is that of the atom at its site's listed position, with a row for each direction of the field. An element's sites are numbered in the structure's order.", "The listed frequencies are harmonic, at Γ and transverse, with each degenerate set given once. Stability away from Γ wasn't calculated."], "caution": "Some of these results are doubtful; see the notes after them.", "structure": {"cell": {"a": 3.388, "c": 17.041}, "sites": [["Lu", "2a", 0, 0, 0], ["Al", "2c", "1/3", "2/3", 0.25], ["Al", "4f", "1/3", "2/3", 0.6323], ["C", "2d", "1/3", "2/3", 0.75], ["C", "4f", "1/3", "2/3", 0.0906]], "relaxed_in": "r²SCAN", "starting_structure": "a calculated one from the Materials Project"}, "values": {"static_permittivity": null, "electronic_permittivity": 9.8, "ionic_permittivity": null, "refractive_index": 3.13, "principal_refractive_indices": [3.096, 3.096, 3.2], "birefringence": 0.104, "reflectance_below_the_gap": 0.266, "electronic_polarisability_Å3_per_formula_unit": 15.1, "static_permittivity_tensor": null, "electronic_permittivity_tensor": [[9.58, 0, 0], [0, 9.58, 0], [0, 0, 10.2]], "born_charges_e": [{"site": "Lu", "mean": 3.81, "tensor": [[4.05, 0, 0], [0, 4.05, 0], [0, 0, 3.35]]}, {"site": "Al1", "mean": 2.89, "tensor": [[2.35, 0, 0], [0, 2.35, 0], [0, 0, 3.95]]}, {"site": "Al2", "mean": 2.36, "tensor": [[2.17, 0, 0], [0, 2.17, 0], [0, 0, 2.75]]}, {"site": "C1", "mean": -3.32, "tensor": [[-2.68, 0, 0], [0, -2.68, 0], [0, 0, -4.6]]}, {"site": "C2", "mean": -4.06, "tensor": [[-4.04, 0, 0], [0, -4.04, 0], [0, 0, -4.1]]}], "infrared_active_frequencies_cm-1": [59, 136, 258, 265, 506, 539, 751, 779], "permittivity_that_each_adds": null, "other_optical_frequencies_cm-1": [69, 115, 137, 185, 216, 236, 274, 332, 385, 399, 539, 571, 572, 614, 636, 637, 751, 847], "highest_polar_longitudinal_frequency_cm-1": 847}, "ground_state": {"method": "r²SCAN", "program": "dft", "energy_above_hull_meV_per_atom": 0, "magnetic_order": "none"}, "notes_on_the_results": {"notes": ["The least direct gap is only 1.48 eV in r²SCAN, whose gaps are usually too narrow, so the electronic permittivity and the figures that grow with it may be too large. In our tests r²SCAN's ε∞ was 7% above measurement in GaAs, but 29% in Cu₂O, whose band edge has d states.", "The static permittivity is too unsure to count as a result. It rests on a polar vibration so soft, at 59 cm⁻¹, that a small error in the forces would change it by more than a fifth. As calculated, the static permittivity would be 21.2 in the plane of a and b and 443 along c, with a mean of 162. The polar vibrations' mean frequency, weighted by what each adds and taken over inverse squares, is only roughly 62 cm⁻¹.", "The lowest optical vibration's kinetic energy is 68% Al and 32% C, and the highest one's 82% C and 18% Al.", "With so narrow a gap the electronic permittivity can be far off.", "The structure's symmetry forbids piezoelectricity.", "The remaining notes are on the crystal's structure and ground state.", "In r²SCAN, a gap as narrow as this crystal's is often half the real one, or less."]}, "run_times": {"this_property": ["r²SCAN DFPT Γ-point phonons, permittivity and Born charges with their ground state (14 atoms, 162 k-points, 507-point k-mesh for the density and further k-points of its own for the field's response): 65 s on 16 vCPUs (AMD EPYC).", "r²SCAN DFPT Γ-point phonons with their ground state (14 atoms, 675 k-points): 43 s on 16 vCPUs (AMD EPYC).", "Together these used 29 vCPU-minutes."]}}